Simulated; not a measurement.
{"formula": "AgAu2", "space_group": "I4/mmm", "property": "relaxed structure and formation energy", "method": {"name": "r²SCAN", "program": "dft", "known_error": "On alloys and other crystals with few anions or none in our tests, it missed measured formation enthalpies by 0.05 eV per atom and volumes by 1.5% on average. Its competing phases and elements may have used any of our builds. Put on one zero, their energies agreed within 0.13 meV per atom in nine of ten, but about one magnetic run in fifty ended in another state."}, "notes": ["A learned potential took the relaxation's first steps, and DFT finished it. No distortion of lower symmetry was looked for, except any that an order of spins or orbitals brings, so the crystal may be unstable against one.", "The values with spin–orbit coupling rest on a further run, with no atom moved. All the others leave it out.", "The hull is built from a list of measured and predicted phases of these elements, in the same method. Most of those were relaxed by a learned potential and then loosely by DFT, which in a few left the potential's cell as it was.", "In our tests the cohesive energies of 22 transition metals missed by 0.4 eV per atom on average, and a compound carries its elements' errors in proportion.", "The states at the Fermi level are averaged over about 0.1 eV.", "The formation energy is relative to fcc Ag and fcc Au."], "structure": {"cell": {"a": 2.89, "c": 12.517}, "sites": [["Ag", "2a", 0, 0, 0], ["Au", "4e", 0, 0, 0.3347]], "relaxed_in": "r²SCAN", "before_relaxation": {"source": "a calculated one from the Alexandria database", "space_group": "I4/mmm", "cell": {"a": 2.933, "c": 12.515}, "sites": [["Ag", "2a", 0, 0, 0], ["Au", "4e", 0, 0, 0.3342]]}}, "values": {"formation_energy_eV_per_atom": -0.056, "energy_above_hull_meV_per_atom": 10, "cohesive_energy_eV_per_atom": 3.29, "band_gap_eV": 0.0, "states_at_fermi_level_per_eV_per_atom": 0.26, "unenhanced_sommerfeld_coefficient_mJ_per_K2_per_mol_of_atoms": 0.61, "density_g_per_cm3": 15.95, "volume_Å3_per_atom": 17.42, "magnetic_order": "none", "formation_energy_with_spin_orbit_eV_per_atom": -0.053, "band_gap_with_spin_orbit_eV": 0.0, "states_at_fermi_level_with_spin_orbit_per_eV_per_atom": 0.27, "dimensions_of_bonding": 3, "is_polar": false, "nearest_neighbours_Å": {"Ag–Ag": 2.89, "Au–Au": 2.89}, "neighbours": {"Ag": "4 Ag at 2.89 Å and 8 Au at 2.91 Å [cuboctahedron]", "Au": "8 Au (4 at 2.89 and 4 at 2.94 Å) and 4 Ag at 2.91 Å [cuboctahedron]"}, "lowest_mixture_of_other_formulas": [{"formula": "Ag2Au3", "space_group": "P4/m", "share_of_atoms": 0.556, "formation_energy_eV_per_atom": -0.071, "structure_is_from": "OQMD"}, {"formula": "AgAu3", "space_group": "Pm-3m", "share_of_atoms": 0.444, "formation_energy_eV_per_atom": -0.06, "structure_is_from": "the Materials Project"}], "energy_above_that_mixture_meV_per_atom": 10}, "notes_on_the_results": {"notes": ["Another structure of this formula, one from Alexandria in space group Immm, lies 6 meV per atom below the crystal. That structure has a formation energy of −0.062 eV per atom and 17.4 Å³ per atom, and is listed with 3 atoms in its primitive cell. On its own mesh of k-points, that structure's gap is zero in r²SCAN.", "No lower state came from starting with parallel spins."]}, "run_times": {"relaxation_and_ground_state": ["The learned potential PET-MAD, first guess at the structure, which DFT may not use (3 atoms): 21 s on 4 vCPUs (Intel Xeon).", "r²SCAN single point, 4 runs (3 atoms): from 6 s (243 k-points, spin-polarised) to 10 s (576 k-points, spin-polarised, light settings) on 4 vCPUs (Intel Xeon), summing to 30 s.", "r²SCAN relaxation (3 atoms, 675 k-points, 6 steps): 14 s on 4 vCPUs (Intel Xeon).", "r²SCAN relaxation (3 atoms, 4,096 k-points, 6 steps): 11 s on 16 vCPUs (Intel Xeon).", "r²SCAN single point with band energies (3 atoms, 800 k-points, bands at 346 k-points): 15 s on 4 vCPUs (Intel Xeon).", "r²SCAN single point with density of states (3 atoms, 3,087 k-points): 24 s on 4 vCPUs (Intel Xeon).", "r²SCAN+SOC single point with density of states (3 atoms, 3,087 k-points): 7 s on 16 vCPUs (AMD EPYC).", "Together these used 12 vCPU-minutes."]}}